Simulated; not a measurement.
{"formula": "Ag2BO2F", "space_group": "Cmcm", "property": "spin–orbit splittings at the band edges", "method": {"name": "r²SCAN with spin–orbit coupling", "program": "dft", "known_error": "In our tests on 11 semiconductors with no atom heavier than tellurium, r²SCAN's split-off energies were typically 5% under the measured ones (in Carrier and Wei, arXiv:cond-mat/0403409), while its gaps are usually too narrow, and its spin splittings have had only one test against measurement (Sakano et al., arXiv:1205.3005)."}, "notes": ["The bands, and so the gap, were made self-consistent with spin–orbit coupling, with no atom moved.", "The crystal has an inversion, which with time reversal keeps every level twofold, so no band's spins are split.", "Coordinates of k are in the reciprocal axes of the conventional cell.", "The remaining notes are on the crystal's structure and ground state.", "r²SCAN puts Cu's and Ag's filled d levels too high, so such a compound's gap is typically 0.8 to 1.5 eV too narrow, and can close."], "structure": {"cell": {"a": 10.316, "b": 6.307, "c": 5.518}, "sites": [["Ag", "8g", 0.2232, 0.072, 0.25], ["B", "4c", 0, 0.6919, 0.25], ["O", "8g", 0.1169, 0.7857, 0.25], ["F", "4c", 0, 0.4723, 0.25]], "relaxed_in": "r²SCAN", "starting_structure": "a calculated one from the Alexandria database"}, "values": {"r²SCAN_gap_without_the_coupling_eV": 1.57, "r²SCAN_gap_with_the_coupling_eV": 1.56, "valence_top_at": "near k = (0, 0, 0.12)", "conduction_bottom_at": "Γ", "valence_spin_splitting_meV": 0, "valence_spin_splitting_coefficient_α_eV_Å": 0, "conduction_spin_splitting_meV": 0, "conduction_spin_splitting_coefficient_α_eV_Å": 0}, "ground_state": {"method": "r²SCAN", "program": "dft", "energy_above_hull_meV_per_atom": 89, "magnetic_order": "none"}, "notes_on_the_results": {"notes": ["Without the coupling, neither edge is a threefold level that lies clear of the other bands, so no split-off energy is given."]}, "run_times": {"this_property": ["r²SCAN+SOC single point with band energies (12 atoms, 60 k-points, with a search for the band edges): 66 s on 16 vCPUs (AMD EPYC)."]}}